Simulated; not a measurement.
{"formula": "Y2P4O13", "space_group": "C222_1", "property": "surface energy and band edges", "of": {"face": "(1 1 0)", "termination": "O (out of YPO2), with O at 0.62 Å, YPO (out of YPO2) at 1.12 Å and O at 1.30 Å beneath it as cut"}, "method": {"name": "r²SCAN on a slab, with HSE06 for the band edges that are marked so", "program": "dft", "known_error": "In our tests on ten faces, ionisation energies were on average 0.4 eV off in HSE06 and 0.8 in r²SCAN, and up to 1.1 and 1.7 too low (MgO), and seven faces' affinities 0.3 and 0.4 eV off on average, and up to 0.9 and 1.2; the surface energy is untested."}, "notes": ["The band edges are the crystal's own, and leave out the face's states in the gap.", "The cut isn't flat, but goes round some atoms.", "The cut breaks 7.5 Y–O (2.21 to 2.34 Å) bonds per nm², for the two new faces together.", "The slab is bare and stoichiometric. A learned potential (PET-OMat) chose its cut and starting positions, from which r²SCAN relaxed it, with its middle held. A reconstruction may have been missed.", "The remaining notes are on the crystal's structure and ground state.", "The gap in r²SCAN is typically 20 to 30% too narrow, by our tests."], "caution": "Some of these results are doubtful; see the notes after them.", "values": {"surface_energy_J_per_m2": 0.66, "ionisation_energy_eV": 8.58, "electron_affinity_eV": 2.15, "ionisation_energy_hse06_eV": 9.45, "electron_affinity_hse06_eV": 1.84, "gap_at_face_eV": 5.26, "filled_surface_states_above_valence_top_eV": 1.17, "tensile_surface_stress_averaged_over_directions_N_per_m": 0.6, "outer_atoms_move_out_from_slab_middle_A": {"O": -0.11}}, "structure": {"cell": {"a": 7.041, "b": 17.35, "c": 8.588}, "sites": [["Y", "8c", 0.2502, 0.1465, 0.1467], ["P", "8c", 0.2138, 0.4359, 0.2737], ["P", "8c", 0.2407, 0.1594, 0.5008], ["O", "4b", 0, 0.4109, 0.25], ["O", "8c", 0.0789, 0.3518, 0.9032], ["O", "8c", 0.0787, 0.1574, 0.3828], ["O", "8c", 0.2044, 0.0837, 0.6062], ["O", "8c", 0.2092, 0.1162, 0.8962], ["O", "8c", 0.2336, 0.4797, 0.7017], ["O", "8c", 0.244, 0.2278, 0.6067]], "relaxed_in": "r²SCAN", "starting_structure": "a calculated one from the Materials Project", "slab": {"atoms": 114, "thickness_A": 19.6, "surface_cell": {"a": 8.59, "b": 9.36, "gamma": 90.0}}}, "ground_state": {"method": "r²SCAN", "program": "dft", "energy_above_hull_meV_per_atom": 7, "magnetic_order": "none"}, "notes_on_the_results": {"notes": ["The gap is wider than any in our tests, so the band edges may be off by more than in those.", "The remaining notes are on the crystal's structure and ground state.", "Learned potentials relaxed some other structures of this formula and put them higher, and DFT didn't calculate them, so one may still be lower."]}, "run_times": {"this_property": ["The learned potential PET-OMat, first guess at the structure, which DFT may not use (38 atoms): 12 s on 4 vCPUs (AMD EPYC).", "The learned potential PET-OMat, screening and relaxations of candidate slabs, 4 runs: from 2.8 min (at most 128 atoms, 1 face) to 19 min (at most 128 atoms, 11 faces) on 16 vCPUs (AMD EPYC), summing to 37 min.", "r²SCAN relaxation in a fixed cell, 9 runs (cell with vacuum): from 50 s (114 atoms, 6 k-points, 7 steps) to 3.4 min (190 atoms, 2 k-points, 8 steps) on 16 vCPUs (Intel Xeon), summing to 15 min.", "r²SCAN single point, 14 runs: from 14 s (76 atoms, 4 k-points, cell with vacuum) to 3.4 min (190 atoms, 6 k-points, cell with vacuum) on 16 vCPUs (Intel Xeon), summing to 15 min.", "r²SCAN single point, 2 runs (38 atoms): 41 s (3×3×3 k-mesh) and 61 s (36 k-points) on 4 vCPUs (Intel Xeon).", "r²SCAN single point with band energies, 4 runs (cell with vacuum): from 1.7 min (114 atoms, 9 k-points, bands at 16 k-points) to 13 min (190 atoms, 6 k-points, bands at 14 k-points) on 16 vCPUs (Intel Xeon), summing to 23 min.", "r²SCAN single point with band energies (38 atoms, 3×3×3 k-mesh, bands at 1 k-point): 45 s on 4 vCPUs (Intel Xeon).", "HSE06 single point with band energies (38 atoms, 3×3×3 k-mesh, bands at 2 k-points): 68 s on 16 vCPUs (AMD EPYC).", "HSE06 single point, 4 runs (cell with vacuum): from 1.8 min (76 atoms, 4 k-points) to 3.7 min (114 atoms, 2 k-points) on 16 vCPUs (Intel Xeon), summing to 12 min.", "Together these used 28 vCPU-hours.", "These runs were for 5 cuts of its faces together."]}}